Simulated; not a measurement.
{"formula": "Fe4O3F5", "space_group": "Cmcm", "property": "lattice thermal conductivity", "of": {"temperature_K": 600}, "method": {"name": "the phonons' Boltzmann equation with three-phonon, four-phonon and isotope scattering but none by spins, and wave-like tunnelling between branches, on forces from r²SCAN+U", "program": "The DFT code, phono3py 4.13 and FourPhonon 1.3, with our own scripts for the force constants", "known_error": "In our test of r²SCAN near 300 K on 7 crystals with such strongly damped phonons, it was typically a factor of 1.4 from the measured value, and mostly too low. None of those was a metal or a magnet, or held hydrogen."}, "notes": ["The crystal is taken as perfectly ordered, and any mixing of its elements on one kind of site, as in a solid solution, would usually lower the conductivity, and greatly if their masses differ widely.", "The conductivity is a mean over directions, for the perfect lattice as it is at 0 K, whether or not that survives to this temperature.", "The force constants were fitted to the forces in 58 randomly displaced supercells, with Born charges found by perturbation theory with PBEsol+U, on the crystal as relaxed in that, with a U of 3.5 eV on Fe.", "The forces are those of the ferrimagnetic state that was calculated, at 0 K. Heat that the spins carry is left out, and so is their scattering of phonons. That scattering would lower the lattice's part, above all where the spins are disordered. In our test at 300 K, MnF₂, MnO and MnTe, and NiO and Fe₂O₃ with a U, came out at 0.7 to 1.4 times their measured conductivities, but Cr₂O₃ at 3.4 times.", "The strongest bonds set the cubic forces' share, which says little of a loosely held atom.", "The carriers' medians are weighted by the heat that each mode carries, and that of the free path needn't be the product of the other two. These medians follow whichever modes still carry the heat, so more scattering can raise them.", "Branches are counted from the lowest at each wavevector.", "The phonons' mesh has 294 wavevectors, and a listed mode's share of the heat is that of all its equivalent wavevectors together. The modes nearest Γ also stand for the longer waves that the mesh misses, so their shares, and those of the lowest frequencies, depend on the mesh. The four-phonon rates are sampled at random, so the lifetime and share of a mode that is scattered mostly that way can be far off.", "Tunnelling between branches is in the conductivity, and is left out of the shares of the heat and of the medians.", "An element's sites are numbered in the order in which the structure lists them.", "The heat capacity and the diffusivity too are the vibrations' alone.", "Wavevectors q are in the reciprocal axes of the conventional cell.", "The remaining notes are on the crystal's structure and ground state.", "In our tests on five chlorides and bromides, the gap in r²SCAN with a U was up to 1.5 eV too narrow. We have tested no fluoride, whose gap may be several eV too narrow.", "r²SCAN+U can choose the wrong magnetic order, or give one to a crystal that really has none."], "caution": "Some of these results are doubtful; see the notes after them.", "values": {"conductivity_W_per_m_K": 3.6, "conductivity_by_axis_W_per_m_K": {"a": 3.0, "b": 4.2, "c": 3.7}, "isotopically_pure_conductivity_W_per_m_K": 3.6, "conductivity_in_100_nm_grains_W_per_m_K": 3.3, "conductivity_by_axis_within_one_100_nm_grain_W_per_m_K": {"a": 2.7, "b": 3.7, "c": 3.5}, "frequency_below_which_heat_is_carried_in_100_nm_grains_cm-1": {"50%": 96, "90%": 268}, "percent_of_heat_by_the_lowest_three_branches_in_100_nm_grains": 49, "lattice_thermal_diffusivity_mm2_per_s": 1.0, "isochoric_heat_capacity_MJ_per_m3_K": 3.48, "heat_carriers": {"median_free_path_nm": 7.8, "median_speed_km_per_s": 3.2, "median_lifetime_ps": 1.9, "percent_of_heat_capacity_that_carries_half_the_heat": 1.2}, "frequency_below_which_heat_is_carried_cm-1": {"50%": 88, "90%": 247}, "percent_of_heat_by_frequency_cm-1": {"0 to 50": 19, "50 to 100": 39, "100 to 150": 20, "150 to 200": 9, "200 to 250": 4, "250 to 300": 2, "300 to 350": 2, "350 to 400": 1, "over 400": 4}, "percent_of_heat_by_branch": {"1": 21, "2": 21, "3": 12, "4": 4, "5": 8, "6": 2, "7 to 72": 32}, "modes_that_carry_the_most_heat": [{"branch": 3, "at": "q = (1/7, 1/7, 0)", "equivalent_wavevectors": 4, "frequency_cm-1": 68, "speed_km_per_s": 7.6, "lifetime_ps": 4.7, "percent_of_heat": 3.1}, {"branch": 1, "at": "q = (0, 1/7, 0)", "equivalent_wavevectors": 2, "frequency_cm-1": 20, "speed_km_per_s": 2.6, "lifetime_ps": 48, "percent_of_heat": 2.2}, {"branch": 3, "at": "q = (0, 1/7, 0)", "equivalent_wavevectors": 2, "frequency_cm-1": 65, "speed_km_per_s": 8.4, "lifetime_ps": 4.6, "percent_of_heat": 2.2}, {"branch": 2, "at": "q = (1/7, 1/7, 1/3)", "equivalent_wavevectors": 8, "frequency_cm-1": 62, "speed_km_per_s": 4.7, "lifetime_ps": 3.9, "percent_of_heat": 2.0}, {"branch": 2, "at": "q = (0, 1/7, 1/3)", "equivalent_wavevectors": 4, "frequency_cm-1": 54, "speed_km_per_s": 4.4, "lifetime_ps": 7.3, "percent_of_heat": 1.9}, {"branch": 1, "at": "q = (1/7, 0, 0)", "equivalent_wavevectors": 2, "frequency_cm-1": 16, "speed_km_per_s": 2.4, "lifetime_ps": 49, "percent_of_heat": 1.7}, {"branch": 2, "at": "q = (1/7, 0, 0)", "equivalent_wavevectors": 2, "frequency_cm-1": 24, "speed_km_per_s": 3.5, "lifetime_ps": 22, "percent_of_heat": 1.7}, {"branch": 2, "at": "q = (1/7, 1/7, 0)", "equivalent_wavevectors": 4, "frequency_cm-1": 49, "speed_km_per_s": 5.5, "lifetime_ps": 4.4, "percent_of_heat": 1.5}], "heat_capacity_weighted_anharmonic_linewidth_percent_of_frequency": 5.5, "cubic_forces_at_classical_thermal_displacements_percent_of_harmonic": 26, "four_phonon_percent_of_heat_carrying_phonons_scattering": 15, "tunnelling_percent_of_conductivity": 28}, "structure": {"cell": {"a": 6.929, "b": 6.402, "c": 12.182}, "sites": [["Fe", "4a", 0, 0, 0], ["Fe", "4c", 0, 0.0298, 0.25], ["Fe", "8f", 0, 0.4894, 0.1183], ["O", "4c", 0, 0.3257, 0.25], ["O", "8f", 0, 0.296, 0.5026], ["F", "4c", 0, 0.7162, 0.25], ["F", "16h", 0.2037, 0.005, 0.1201]], "relaxed_in": "r²SCAN+U (U = 2.5 eV on Fe)", "starting_structure": "a calculated one from the Materials Project"}, "ground_state": {"method": "r²SCAN+U", "program": "dft", "energy_above_hull_meV_per_atom": 38, "magnetic_order": "ferrimagnetic"}, "notes_on_the_results": {"notes": ["The conductivity would be 14% higher without four-phonon scattering, and unchanged in the relaxation-time approximation.", "Our own correction for the longest sound waves, which phono3py's mesh samples poorly, gives 8% of the conductivity.", "The grains' walls are taken to scatter every phonon. The conductivity in grains includes 1.0 W/(m K) of tunnelling, which was calculated again with the walls' scattering added to the modes' widths. The values by axis within one grain include tunnelling.", "Tunnelling isn't calculated again for the mean values without four-phonon scattering and with one isotope of each element, but is held at 1.0 W/(m K).", "By the fitted force constants, the lowest optical mode at Γ is 75 cm⁻¹, moving the atoms mostly along b, with 66% of its kinetic energy on Fe (40% on Fe3 and 26% on Fe1), 21% on F (21% on F2) and 13% on O (13% on O2); and the lowest mode of the waves that double the cell, at q = (0, 0, 1/2), is 45 cm⁻¹, moving the atoms mostly along b, with 63% of its kinetic energy on Fe (33% on Fe3 and 17% on Fe1), 24% on F (20% on F2) and 13% on O. A mode can be low because its atoms are heavy, so these shares needn't show which atom is held most loosely.", "At 600 K its phonons are strongly damped. Heat then also shifts their frequencies, which is left out, and can change the value by a third or more.", "A separate calculation of its harmonic spectrum, by frozen waves, found no imaginary mode at its own wavevectors."]}, "run_times": {"this_property": ["Drawing of randomly displaced supercells: 2 s on 4 vCPUs (Intel Xeon).", "r²SCAN+U single point, 60 runs (spin-polarised): from 2.7 min (96 atoms, 2×2×2 k-mesh) to 24 min (120 atoms, 8 k-points) on 4 vCPUs, summing to 7.2 h.", "r²SCAN+U single point, 2 runs (120 atoms, 18 k-points, spin-polarised): 4.4 to 8.0 min each on 16 vCPUs (Intel Xeon).", "PBEsol+U single point, 5 runs (24 atoms, spin-polarised): from 10 s (18 k-points, light settings) to 81 s (144 k-points) on 4 vCPUs, summing to 2.4 min.", "PBEsol+U search for the lowest filling of the orbitals, 2 runs (24 atoms, 16 k-points, spin-polarised, light settings): 22 to 98 s each on 4 vCPUs (Intel Xeon).", "PBEsol+U relaxation (24 atoms, 32 k-points, spin-polarised, 6 steps): 72 s on 4 vCPUs (Intel Xeon Platinum 8488C).", "PBEsol+U single point with band energies, 2 runs (24 atoms, 144 k-points, spin-polarised): 51 s (bands at 14 k-points) and 1.9 min (bands at 68 k-points) on 4 vCPUs (Intel Xeon).", "PBEsol+U DFPT permittivity and Born charges with their ground state (24 atoms, 100 k-points, further k-points of its own for the field's response, spin-polarised): 14 min on 4 vCPUs (Intel Xeon Platinum 8124M).", "phono3py and FourPhonon, phonon Boltzmann transport with three-phonon scattering and randomly sampled four-phonon processes, after a fit of force constants to given forces (24 atoms, 294 three-phonon q-points): 4.5 min on 16 vCPUs (AMD EPYC).", "Together these used 35 vCPU-hours."]}}